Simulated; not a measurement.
{"formula": "Sb2AsS2", "space_group": "C2/m", "property": "point defect", "of": {"defect": "Sb vacancy", "site": ["Sb", "4i", 0.0499, 0, 0.3301]}, "method": {"name": "HSE06 supercell at one k-point, with the atoms held where r²SCAN+rVV10 left them after a search in PBEsol, and corrected for its size", "program": "VASP 6.6.1, with our DFT code for the band gap and the permittivities, and pydefect 0.10.1 for the correction", "known_error": "This sort of defect wasn't checked systematically, but donors' levels deeper than 0.1 eV were 0.3 eV from measured ones on average, and anion vacancies' 0.5 eV."}, "notes": ["Charges from +3 to −3 were calculated, in a supercell of 50 atoms whose images lie 10.9 Å apart. There, at one mean-value k-point, away from Γ, VASP relaxed 23 defect structures with PBEsol, and then, with r²SCAN+rVV10, the best at each charge that the defect held. A relaxation stops, often at its first step in the second functional, once it is predicted to gain under 4 meV more in the first or 8 meV in the second, and that gain is counted. One that runs out of steps may have up to 50 meV left. The size correction (after Kumagai and Oba) uses a static permittivity of 15 to over 200 by axis. Of two sites it is on the one that is lowest at a charge of +1, by 1.35 eV in PBEsol. Its other charges were started only there, and on another site its levels may differ.", "Only the nearest neighbours are listed, so longer bonds may be left out."], "caution": "Some of these results are doubtful; see the notes after them.", "structure": {"cell": {"a": 10.886, "b": 3.95, "c": 12.747, "beta": 116.44}, "sites": [["Sb", "4i", 0.0499, 0, 0.3301], ["Sb", "4i", 0.1909, 0, 0.1011], ["As", "4i", 0.3949, 0, 0.5117], ["S", "4i", 0.2037, 0, 0.7369], ["S", "4i", 0.3996, 0, 0.0747]], "relaxed_in": "r²SCAN+rVV10", "starting_structure": "a measured one from the Crystallography Open Database"}, "values": {"host_band_gap_eV": 0.64}, "ground_state": {"method": "r²SCAN+rVV10", "program": "our DFT code", "energy_above_hull_meV_per_atom": 0, "magnetic_order": "none"}, "notes_on_the_results": {"notes": ["VASP then ran HSE06 on three of the defect's structures and on the perfect cell, with the atoms held. Those are the states that were stable in r²SCAN or might become so, and the hybrid hasn't tested any other charge. The valence-band top is the perfect cell's highest level, moved by r²SCAN's step from its k-point to the true top, and the gap of 0.6 eV is HSE06's by our DFT code. These values leave out spin–orbit coupling, which narrows the ground state's gap by 0.03 eV.", "As the Fermi level rises through the gap, the defect's charge seems to go from +1 to −3. (+1/−3) isn't settled: at a charge of −2, its hole might trap itself in so polar a crystal, and no distortion that would trap it was calculated. Whatever that state's energy, the charges −1 and −3 cross 0.32 eV above the valence-band top and 0.32 eV below the conduction-band bottom. The charge of +1 may not be stable at all, since the state at a charge of −2 may lie lower.", "Counting from the valence-band top, the study from r²SCAN+rVV10's energies, in the same gap, has (+1/−3) unsettled at 0.34 eV.", "At a charge of +1, one S atom nearby moves 2.1 Å, into the empty site, and then has 2 As at 2.31 Å. At a charge of −3, its nearest S (at first 2.50 Å away) moves about 0.05 Å inwards, and its 2 nearest As (at first 2.69 Å away) move about 0.4 Å inwards.", "These further numbers aren't settled. By HSE06's own states, at +1, −1 and −3, (+1/−3) lies 0.19 eV below the conduction-band bottom.", "The study in r²SCAN has these doubts, which the hybrid hasn't tested. A separate search, for the crystal's doping limits, found this defect lower, with a formation energy at the valence-band top of 1.49 eV at a charge of −3, though perhaps on another site. So a stable charge or a level may be missing or wrong here.", "The remaining notes are on the crystal's structure and ground state.", "In r²SCAN+rVV10, a gap as narrow as this crystal's is often half the real one, or less."]}, "run_times": {"this_property": ["Our DFT code, r²SCAN single point, 2 runs (10 atoms): 4 s (36 k-points) and 11 s (180 k-points) on 4 vCPUs (AMD EPYC).", "Our DFT code, r²SCAN single point with band energies (10 atoms, 120 k-points, bands at 169 k-points): 8 s on 16 vCPUs (AMD EPYC).", "Our DFT code, r²SCAN single point with band energies, 4 runs (10 atoms): from 10 s (120 k-points, bands at 10 k-points) to 22 s (108 k-points, bands at 4 k-points) on 4 vCPUs, summing to 54 s.", "Our DFT code, HSE06 single point with band energies (10 atoms, 100 k-points, bands at 3 k-points): 41 min on 16 vCPUs (AMD EPYC).", "Our DFT code, r²SCAN DFPT Γ-point phonons, permittivity and Born charges with their ground state (10 atoms, 180 k-points, 288-point k-mesh for the field's response in a reduced basis): 28 min on 16 vCPUs (AMD EPYC).", "Our DFT code, r²SCAN DFPT Γ-point phonons with their ground state (10 atoms, 735 k-points): 35 min on 16 vCPUs (AMD EPYC).", "pydefect, finite-size charge corrections, 26 runs: 2 to 3 s each on 4 vCPUs (Intel Xeon), summing to 56 s.", "Its runs, timed or not, include those on the perfect crystal, and the semilocal search for the defect's structures."]}}